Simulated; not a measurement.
{"formula": "(NH4)2Mn3(P2O7)2·2H2O", "space_group": "P2_1/c", "property": "a calculation that gave no result", "of": {"calculation": "magnetocrystalline anisotropy", "settings": {"functional": "r2SCAN", "self-consistent": false}}, "method": {"name": "magnetocrystalline anisotropy, for the crystal as relaxed in r²SCAN+U+rVV10 (U = 1.7 eV on Mn)", "program": "dft"}, "notes": ["The remaining notes are on the crystal's structure and ground state.", "In our tests on oxides of divalent Mn or Ni, the gap in r²SCAN with a U was mostly too narrow, by up to 1.8 eV.", "r²SCAN+U+rVV10 can choose the wrong magnetic order, or give one to a crystal that really has none."], "caution": "The crystal's structure or ground state is in some doubt; see the notes after the results.", "structure": {"cell": {"a": 9.343, "b": 8.236, "c": 9.431, "beta": 99.05}, "sites": [["N", "4e", 0.4306, 0.2369, 0.0225], ["H", "4e", 0.2231, 0.033, 0.7436], ["H", "4e", 0.352, 0.1917, 0.5547], ["H", "4e", 0.3805, -0.0079, 0.714], ["H", "4e", 0.4334, 0.1253, 0.0745], ["H", "4e", 0.4111, 0.2192, 0.9144], ["H", "4e", 0.4678, 0.7094, 0.9473], ["Mn", "2a", 0, 0, 0], ["Mn", "4e", 0.1379, 0.6394, 0.0023], ["P", "4e", 0.0993, 0.2001, 0.2887], ["P", "4e", 0.3016, 0.5568, 0.7331], ["O", "4e", 0.0054, 0.2048, 0.1413], ["O", "4e", 0.0432, 0.0787, 0.3886], ["O", "4e", 0.133, 0.1356, 0.8576], ["O", "4e", 0.186, 0.6243, 0.615], ["O", "4e", 0.255, 0.1311, 0.2584], ["O", "4e", 0.2785, 0.5034, 0.1679], ["O", "4e", 0.3041, 0.642, 0.8764], ["O", "4e", 0.4498, 0.5419, 0.6898]], "relaxed_in": "r²SCAN+U+rVV10 (U = 1.7 eV on Mn)", "starting_structure": "a measured one from the Crystallography Open Database"}, "ground_state": {"method": "r²SCAN+U+rVV10", "program": "dft", "energy_above_hull_meV_per_atom": 0, "magnetic_order": "ferrimagnetic", "kind_of_order_is_decided_in_this_method": false}, "notes_on_the_results": {"notes": ["The anisotropy is not settled, since the spins' response to spin–orbit coupling comes out unstable. An unstable response may be the method's fault, or the calculated collinear order may be no minimum.", "The remaining notes are on the crystal's structure and ground state.", "The magnetic order is undecided, since the lowest states are too close to rank with confidence."]}, "run_times": {"this_calculation": ["r²SCAN single point with force-theorem magnetic anisotropy, stopped by an error, 3 runs (74 atoms, 18 k-points, spin-polarised): 2.8 to 4.2 min each on 16 vCPUs, summing to 9.8 min."]}}